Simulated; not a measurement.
{"formula": "NdGaO3", "space_group": "Pnma", "property": "the optical frequencies, with the atoms that move in each", "method": {"name": "lattice dynamics at Γ, starting from the crystal as relaxed in LDA", "program": "our DFT code", "run_in": "LDA", "as_run": ["Our DFT code calculated the vibrations at Γ by perturbation theory in LDA, for the relaxed crystal."], "in_general": "The harmonic frequencies at the zone centre of the primitive cell are calculated in the ground state's own method and magnetic order, for a metal or an insulator. They leave out the longitudinal shift, anharmonicity and the rest of the zone, so they can't show that a crystal is stable. Against 15 or more crystals' measurements, r²SCAN's and HSE06's highest frequency was typically 2 or 3% off, more if soft. Our DFT code gives the force constants, or VASP the forces on displaced atoms, from which our own scripts take them. The scripts impose the crystal's symmetry and the acoustic sum rule, and find the modes.", "caveats": ["Our PAW files hold the 4f electrons of Nd in the core, as those of a trivalent ion, so its 4f moments and levels are left out unless a method treats that shell by name."]}, "notes": ["Our DFT code calculated the vibrations at Γ by perturbation theory in LDA, for the relaxed crystal."], "structure": {"cell": {"a": 5.462, "b": 7.628, "c": 5.365}, "sites": [["Nd", "4c", 0.0474, 0.25, 0.4883], ["Ga", "4a", 0, 0, 0], ["O", "4c", 0.4824, 0.25, 0.5813], ["O", "8d", 0.2106, 0.5438, 0.7113]], "relaxed_in": "LDA", "starting_structure": "a measured one from the Crystallography Open Database"}, "values": {"lowest_optical_vibration_at_Γ_in_cm⁻¹": 96, "highest_vibration_at_Γ_without_the_longitudinal_shift_in_cm⁻¹": 696}, "notes_on_the_results": {"notes": ["Optical vibrations at Γ in cm⁻¹, each with the element that has the largest share of its kinetic energy: 96 (86% Nd), 100 (91% Nd), 114 (97% Nd), 122 (77% Nd), 122 (76% Nd), 152 (99% Nd), 154 (91% Nd), 162 (100% Nd), 165 (81% Ga), 170 (75% Ga), 172 (92% Nd), 181 (43% Ga), 185 (49% Ga), 186 (42% Ga), 193 (95% Ga), 213 (100% O), 239 (86% O), 244 (100% O), 246 (70% Ga), 259 (71% Ga), 268 (61% O), 273 (57% Ga), 282 (64% O), 288 (68% O), 293 (73% Ga), 296 (67% Ga), 298 (56% Ga), 300 (100% O), 308 (69% Ga), 323 (63% O), 333 (99% O), 349 (74% O), 354 (97% O), 359 (85% O), 362 (95% O), 369 (98% O), 370 (89% O), 388 (87% O), 414 (100% O), 414 (100% O), 417 (100% O), 433 (91% O), 452 (99% O), 461 (97% O), 462 (100% O), 472 (100% O), 519 (100% O), 528 (88% O), 559 (96% O), 559 (95% O), 570 (96% O), 580 (97% O), 587 (97% O), 601 (97% O), 626 (98% O), 669 (100% O), 696 (100% O). In a polar crystal these are the transverse frequencies.", "Each element's frequency in cm⁻¹, if one of its atoms moved in every primitive cell, all in step, with the other atoms held, as a root mean square over sites and directions: Nd 156, Ga 259 and O 437. The root mean square of all the frequencies at Γ, with the three acoustic ones as zero, is 365 cm⁻¹."]}, "run_times": {"this_calculation": ["Our DFT code, LDA DFPT Γ-point phonons with their ground state (20 atoms, 36 k-points): 76 s on 16 vCPUs (Intel Xeon)."]}}